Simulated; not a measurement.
{"formula": "Ca2YRhO6", "space_group": "P2_1/c", "property": "electric field gradients and quadrupole couplings", "method": {"name": "r²SCAN", "program": "dft", "known_error": "In our tests on 74 crystals, none a known magnet or with a U, 83 quadrupole couplings lay typically 10% from the measured ones, but small ones can be far off, and in four salts with nearly degenerate d orbitals Fe's Mössbauer splittings were mostly 1.6 to 3 times too large."}, "notes": ["The gradients are for atoms at rest. Vzz is the tensor's principal value of largest size. A coupling is the size of eQVzz/h, for the isotope's tabulated quadrupole moment Q (Stone, IAEA, INDC(NDS)-0833, 2021). A site's number counts its element's sites in the structure's order.", "The gradients are those of the magnetic state, whose order, uneven filling of the orbitals or slight distortion can give a site a gradient or an asymmetry that the structure's symmetry forbids. Where it makes a site's atoms differ, the largest is given. An NQR line leaves out the hyperfine field of that order, which would split it.", "The remaining notes are on the crystal's structure and ground state.", "Without a U, r²SCAN can turn an insulating oxide or halide with moments into a metal.", "r²SCAN can give a metal moments that are too large, or that the real one lacks, and can choose the wrong order."], "caution": "Some of these results are doubtful; see the notes after them.", "values": {"sites": {"Ca": {"Vzz_1e21_V_per_m2": -2.5, "asymmetry": 0.56, "isotope": "43Ca", "quadrupole_coupling_size_MHz": 2.46, "highest_NQR_line_MHz": 0.511}, "Y": {"Vzz_1e21_V_per_m2": 2.35, "asymmetry": 0.75}, "Rh": {"Vzz_1e21_V_per_m2": 3.14, "asymmetry": 0.22}, "O1": {"Vzz_1e21_V_per_m2": 7.9, "asymmetry": 0.14, "Vzz_axis": "towards a neighbouring Rh", "isotope": "17O", "quadrupole_coupling_size_MHz": 4.89, "highest_NQR_line_MHz": 1.46}, "O2": {"Vzz_1e21_V_per_m2": 7.08, "asymmetry": 0.39, "Vzz_axis": "towards a neighbouring Rh", "isotope": "17O", "quadrupole_coupling_size_MHz": 4.38, "highest_NQR_line_MHz": 1.28}, "O3": {"Vzz_1e21_V_per_m2": 7.54, "asymmetry": 0.31, "Vzz_axis": "towards a neighbouring Rh", "isotope": "17O", "quadrupole_coupling_size_MHz": 4.67, "highest_NQR_line_MHz": 1.37}}}, "structure": {"cell": {"a": 5.536, "b": 5.76, "c": 9.624, "beta": 124.31}, "sites": [["Ca", "4e", 0.2676, 0.0584, 0.7495], ["Y", "2a", 0, 0, 0], ["Rh", "2d", 0.5, 0, 0.5], ["O", "4e", 0.1588, 0.0421, 0.2684], ["O", "4e", 0.27, 0.687, 0.0546], ["O", "4e", 0.3821, 0.2175, 0.062]], "relaxed_in": "r²SCAN", "starting_structure": "a calculated one from the Alexandria database"}, "ground_state": {"method": "r²SCAN", "program": "dft", "energy_above_hull_meV_per_atom": 52, "magnetic_order": "ferromagnetic"}, "notes_on_the_results": {"notes": ["By Löwdin's projections, O1's p orbital along the axis of Vzz holds 1.52 electrons, and the two across it 1.72 each on average; O2's p orbital along the axis of Vzz holds 1.53 electrons, and the two across it 1.71 each on average; O3's p orbital along the axis of Vzz holds 1.53 electrons, and the two across it 1.72 each on average. These counts move charge from anions to cations, so they compare only between sites with like neighbours, and to about 0.03 electron. In our tests an imbalance of under 0.2 electron followed the gradient poorly.", "At Ca, Y and Rh, a coarser mesh of k-points may change the gradient by up to a quarter, or by 0.04 × 10²¹ V/m² where it is small.", "The remaining notes are on the crystal's structure and ground state.", "The ground state leaves out spin–orbit coupling, which is strong on Rh, and can change or remove the moments, and with them the order and any gap."]}, "run_times": {"this_property": ["r²SCAN single point with electric field gradients, 2 runs (20 atoms, spin-polarised): 56 s (350 k-points) and 2.1 min (756 k-points) on 16 vCPUs (AMD EPYC).", "r²SCAN single point (20 atoms, 400 k-points, spin-polarised): 92 s on 16 vCPUs (AMD EPYC).", "Together these used 73 vCPU-minutes."]}}